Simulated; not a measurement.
{"formula": "Rh5IrZn6", "space_group": "Cmmm", "property": "optical response and colour of a metal", "method": {"name": "r²SCAN", "program": "dft", "known_error": "In our tests on 21 metals, its reflectance near 633 nm missed the measured one by 4 percentage points in the median, but by 19 to 28 in copper, TiN and AuAl₂, and in an earlier test by 38 in VN."}, "notes": ["The spectrum is that of independent particles, without local fields or spin–orbit coupling. The free electrons' damping isn't calculated, but taken as 0.1 eV. The transitions between bands are smeared by 0.1 eV, and their lifetimes, which would smooth peaks and dips, are left out.", "A reflectance is a flat surface's at normal incidence, and the colour is that of its mirror reflection in daylight. They and ε are means over polarisations. The film is free-standing and has that mean ε, and the sunlight is AM1.5G. The sphere is far smaller than the wavelength, and a value for a range is a mean over photon energy. The dip is the lowest clear local minimum from 390 to 750 nm, and its place is only rough.", "The lowest plasmon is taken as the first energy at which ε₁ rises through zero with an ε₂ under 2, or under 5 if that zero is sharp. The strongest peak of energy loss can lie far higher. Over 8 eV ε₁ often grazes zero, so the plasmon can be many eV wide, and another zero could have counted. Its energy hasn't been tested against measurement."], "values": {"unscreened_plasma_energy_of_free_electrons_eV": 6.97, "least_unscreened_plasma_energy_over_polarisations_eV": 6.88, "polarisation_of_plasmon_and_onset": "none, as they are those of the mean ε", "lowest_plasmon_eV": 19.35, "interband_onset_eV": null, "reflectance_percent": {"450 nm": 49, "550 nm": 45, "633 nm": 45, "650 nm": 47}, "permittivity_at_633_nm": {"ε1": -1.3, "ε2": 9.9}, "dip_in_reflectance": {"wavelength_nm": 590, "reflectance_percent": 43}, "interband_ε2": {"0.5 eV": 29, "0.75 eV": 17, "1 eV": 11, "1.25 eV": 8.3, "1.5 eV": 7.2, "2 eV": 9.6, "3 eV": 12, "5 eV": 4.4}, "plasmonic_quality_−ε1/ε2_at_633_nm": 0.13, "colour_CIELAB": {"L*": 73, "a*": -1, "b*": -4, "C*": 4}, "sunlight_absorbed_by_an_opaque_piece_percent": 34, "daylight_through_a_10_nm_film_percent": 34, "width_of_hyperbolic_range_eV": 0.0, "absorption_of_a_small_sphere_in_water_um2_per_um3": {"400 to 700 nm": 21, "700 to 1350 nm": 6.6}, "mean_interband_ε2_from_800_to_2500_nm": 13}, "structure": {"cell": {"a": 4.226, "b": 12.678, "c": 5.976}, "sites": [["Rh", "2a", 0, 0, 0], ["Rh", "4i", 0, 0.3326, 0], ["Rh", "4j", 0, 0.334, 0.5], ["Ir", "2d", 0, 0, 0.5], ["Zn", "4l", 0, 0.5, 0.2478], ["Zn", "8n", 0, 0.1671, 0.2501]], "relaxed_in": "r²SCAN", "starting_structure": "a calculated one from the Alexandria database"}, "ground_state": {"method": "r²SCAN", "program": "dft", "energy_above_hull_meV_per_atom": 15, "magnetic_order": "none"}, "notes_on_the_results": {"notes": ["The free electrons' plasma energy is 6.97 eV (7.1 along a, 6.9 along b and 6.9 along c). The mean ε₁ first rises through zero at 2.06 eV, but with an ε₂ of 11 that is too damped to count as a plasmon. The lowest zero that is sharp, or has little loss, is the plasmon at 19.35 eV.", "Up to 8 eV, the mean ε₂ of the transitions between bands has local peaks of 14 at 2.5 eV and 8.1 at 5.9 eV. It is already over 1 at 0.3 eV, the lowest energy that is looked at, so no onset is given. A clear window, in which it stays under 1 just above the plasmon, is looked for only where the plasmon lies under 5 eV.", "Between 0.5 and 5 eV, a small sphere of it in water absorbs with its most prominent peak at 4.44 eV, where its cross-section for each volume is 73 μm² per μm³ and ε is −1.0 + 5.2i. The sphere's plasmon needs ε₁ near −3.5 and a small ε₂.", "From 6.30 eV to 6.40 eV, ε₁ is negative for one polarisation and positive for another, and that is the widest of several such stretches. But to count as hyperbolic it has to be larger in size than ε₂ in both, and no such range is 0.05 eV wide. Within that stretch it comes nearest at 6.36 eV, where ε is 0.07 + 5.3i along a, 0.08 + 5.3i along b and −0.09 + 5.1i along c."]}, "run_times": {"this_property": ["r²SCAN single point with independent-particle optics (12 atoms, 420 k-points, 210-point k-mesh for the optics, 171 bands, k·p interpolation between the k-points): 3.8 min on 4 vCPUs (AMD EPYC)."]}}